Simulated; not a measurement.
{"formula": "V2Pd2C", "space_group": "R-3m", "property": "optical response and colour of a metal", "method": {"name": "r²SCAN", "program": "dft", "known_error": "In our tests on 21 metals, its reflectance near 633 nm missed the measured one by 4 percentage points in the median, but by 19 to 28 in copper, TiN and AuAl₂, and in an earlier test by 38 in VN."}, "notes": ["The spectrum is that of independent particles, without local fields or spin–orbit coupling. The free electrons' damping isn't calculated, but taken as 0.1 eV. The transitions between bands are smeared by 0.1 eV, and their lifetimes, which would smooth peaks and dips, are left out.", "A reflectance is a flat surface's at normal incidence, and the colour is that of its mirror reflection in daylight. They and ε are means over polarisations. The film is free-standing and has that mean ε, and the sunlight is AM1.5G. The sphere is far smaller than the wavelength, and a value for a range is a mean over photon energy. The dip is the lowest clear local minimum from 390 to 750 nm, and its place is only rough.", "These are the figures of the magnetic order that is given, and can change much with that order. The plasma energy and colour can be far off if the moments are false.", "The lowest plasmon is taken as the first energy at which ε₁ rises through zero with an ε₂ under 2, or under 5 if that zero is sharp. The strongest peak of energy loss can lie far higher. Over 8 eV ε₁ often grazes zero, so the plasmon can be many eV wide, and another zero could have counted. Its energy hasn't been tested against measurement."], "caution": "The crystal's structure or ground state is in some doubt; see the notes after the results.", "structure": {"cell": {"a": 2.855, "c": 26.259}, "sites": [["V", "6c", 0, 0, 0.3763], ["Pd", "6c", 0, 0, 0.1226], ["C", "3a", 0, 0, 0]], "relaxed_in": "r²SCAN", "starting_structure": "a calculated one, made by putting other elements into a structure from the Materials Project or the Crystallography Open Database and relaxing it with the learned potential PET-OMat"}, "values": {"unscreened_plasma_energy_of_free_electrons_eV": 4.87, "least_unscreened_plasma_energy_over_polarisations_eV": 2.96, "polarisation_of_plasmon_and_onset": "across c", "lowest_plasmon_eV": 11.18, "interband_onset_eV": null, "reflectance_percent": {"450 nm": 60, "550 nm": 62, "633 nm": 61, "650 nm": 60}, "permittivity_at_633_nm": {"ε1": 1.7, "ε2": 33}, "dip_in_reflectance": {"wavelength_nm": 720, "reflectance_percent": 54}, "interband_ε2": {"0.5 eV": 80, "0.75 eV": 49, "1 eV": 32, "1.25 eV": 24, "1.5 eV": 22, "2 eV": 33, "3 eV": 16, "5 eV": 9.6}, "colour_CIELAB": {"L*": 83, "a*": 0, "b*": 2, "C*": 2}, "sunlight_absorbed_by_an_opaque_piece_percent": 37, "daylight_through_a_10_nm_film_percent": 16, "width_of_hyperbolic_range_eV": 0.0, "absorption_of_a_small_sphere_in_water_um2_per_um3": {"400 to 700 nm": 12, "700 to 1350 nm": 5.0}, "mean_interband_ε2_from_800_to_2500_nm": 38}, "ground_state": {"method": "r²SCAN", "program": "dft", "energy_above_hull_meV_per_atom": 33, "magnetic_order": "ferromagnetic", "kind_of_order_is_decided_in_this_method": false}, "notes_on_the_results": {"notes": ["The free electrons' plasma energy is 4.87 eV (5.6 across c and 3.0 along c). The plasmon is given for light polarised across c, where the crystal conducts best. That polarisation's ε₁ first rises through zero at 1.67 eV, but with an ε₂ of 20 that is too damped to count as a plasmon. The lowest zero that is sharp, or has little loss, is the plasmon at 11.18 eV.", "Up to 8 eV, the mean ε₂ of the transitions between bands has a local peak of 33 at 2.0 eV. For light polarised across c, the ε₂ of the transitions between bands is already over 1 at 0.3 eV, the lowest energy that is looked at, so no onset is given. A clear window, in which it stays under 1 just above the plasmon, is looked for only where the plasmon lies under 5 eV.", "At 633 nm, by axis, ε is −0.81 + 30i across c and 6.6 + 39i along c.", "Between 0.5 and 5 eV, a small sphere of it in water absorbs with its most prominent peak at 1.64 eV, where its cross-section for each volume is 7.2 μm² per μm³ and ε is −1.3 + 20i for the polarisation that absorbs most. By 5 eV that cross-section has risen further, to 53. The sphere's plasmon needs ε₁ near −3.5 and a small ε₂.", "From 1.10 eV to 1.66 eV, ε₁ is negative for one polarisation and positive for another, and that is the widest of several such stretches. But to count as hyperbolic it has to be larger in size than ε₂ in both, and no such range is 0.05 eV wide. Within that stretch it comes nearest at 1.32 eV, where ε is −15 + 26i across c and 12 + 21i along c.", "The remaining notes are on the crystal's structure and ground state.", "The magnetic order is undecided, since the lowest states are too close to rank with confidence. DFT often gives a metal weak moments that the real one lacks, so this one's may not be real."]}, "run_times": {"this_property": ["r²SCAN single point with independent-particle optics (5 atoms, 1,568 k-points, 41 empty bands, spin-polarised): 21 min on 4 vCPUs (AMD EPYC)."]}}